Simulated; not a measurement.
{"material": "CaZr₀.₇₅Sn₀.₂₅O₃/KTaO₃ on SrTiO₃(001)", "family": "junctions of perovskite oxides", "design": {"substrate": "SrTiO3", "face": "001", "first": "CaZr0.75Sn0.25O3", "second": "KTaO3"}, "junction": "CaZr₀.₇₅Sn₀.₂₅O₃/KTaO₃ on SrTiO₃(001)", "structure": "perovskite", "substrate": "SrTiO₃", "face": "(001)", "method": {"program": "dft", "version": "0.2.0 for most permittivities and relaxations of superlattices", "settings": "PAW at 520 eV. Each layer is relaxed in r²SCAN as a strained bulk crystal. Its band edges are those of a dielectric-dependent hybrid, which is PBE0 with its share of exact exchange set once to the inverse of the layer's electronic permittivity in r²SCAN. r²SCAN adds the shifts from a finer k-mesh and from spin–orbit coupling. The potentials at the atoms of an r²SCAN superlattice line up the two layers, whose middles are held while the interfaces relax, and the barriers are the mean of its two interfaces'."}, "check_against_measurements": {"summary": "The barrier for holes was compared with five measured junctions (Schafranek et al., 2011; Treske et al., 2015; Baniecki et al., 2017; Kim et al., 2019; Hoffmann et al., 2026), which are too few for a verdict. Two of the five are photoemission values that their authors think 0.3 and 0.4 eV too small, and two more junctions were left out since laboratories disagree. Its mean error was 0.58 eV in a value, more than the measured values' mean size of 0.34 eV, and 0.43 eV in a change between two junctions, which beats predicting no change (0.73 eV) only through one of the five. Two barriers calculated as 1.1 eV were measured as 0.16 and 0.30 eV, and one calculated as −0.54 eV as 0.15 eV. HSE06, which hadn't been chosen beforehand, did better on the same five, with 0.37 eV in a value and 0.16 eV in a change. The barrier for electrons did worse than predicting no change, with a mean error of 1.2 eV on six junctions, whose values were derived from valence offsets and gaps, or from tunnelling fits that their authors call underestimates (Kim et al., 2017 and 2019; Cho et al., 2021). Alloys and the gaps are unchecked.", "properties": {"barrier for holes": {"bar": "missed, with too few cases, an error in a change of 0.43 eV, against a bar of 0.35 and 0.73 for predicting no change, and an error in a value of 0.58 eV, against a bar of 0.17", "least_change_taken_as_resolved": "0.75 eV"}}, "failed": {"barrier for electrons": "an error in a change of 0.83 eV, against a bar of 0.13 and 0.27 for predicting no change"}}, "warnings": "An alloy is one small ordered cell, the interfaces are undoped, and the atoms don't vibrate. Whether a layer could be grown, or would relax its strain, separate or take another structure, is untested. Each bulk layer keeps a centre of inversion, so a ferroelectric is calculated unpolarised. The superlattice's free planes can polarise. In five junctions with a titanate, barring their moves in the plane changed the r²SCAN line-up by up to 0.05 eV. Relaxed in the DFT code's r²SCAN, eleven alloys' lattice constants lay from 0.1% below to 0.8% above the interpolated ones, so an alloy's strains can be out by that much. Two B cations in equal amounts are in rock-salt order, whose gap may be far from a random alloy's. The layers share an AO plane at one interface and a BO₂ plane at the other, and the barriers are the mean of the two. Those planes leave no charge even where the cations' valences differ, so any electron gas is left out.", "definitions": "The barrier for electrons is the second layer's conduction edge less the first's, and that for holes is the first's valence edge less the second's. Of the four methods, the last is the result, and the only one that the check against measurements speaks of. The substrate only sets the lattice in the plane. Strain is positive under tension, against a lattice that in an alloy is interpolated linearly between calculated ones.", "barriers_from_the_first_layer_into_the_second_eV": {"r²SCAN": {"electrons": -2.244, "holes": 0.086}, "HSE06": {"electrons": -2.314, "holes": 0.026}, "dielectric-dependent hybrid": {"electrons": -2.416, "holes": -0.177}, "that hybrid with spin–orbit coupling": {"electrons": -2.562, "holes": -0.173}}, "calculated_alignment": "straddling (type I)", "layers": [{"material": "CaZr₀.₇₅Sn₀.₂₅O₃", "is_an_ordered_model_of_an_alloy": true, "strains_along_the_cell_vectors_in_the_plane_percent": [-2.26, -2.26], "principal_strains_in_the_plane_percent": [-2.26, -2.26], "strain_along_the_growth_percent": 1.58, "mean_bonds_A": {"Zr–O": 2.08, "Sn–O": 2.053}, "mean_B_O_B_angles_degrees": {"in the plane": 144.3, "across the plane": 147.3}, "electronic_permittivity_r2scan": 4.14, "share_of_exact_exchange": 0.241, "orbitals_of_the_edges_r2scan": {"valence": {"O 2p": 0.986, "Zr 4p": 0.011}, "conduction": {"O 2s": 0.075, "O 2p": 0.098, "Zr 5s": 0.01, "Zr 4d": 0.571, "Sn 5s": 0.244}}, "gap_eV": {"r²SCAN": 4.838, "HSE06": 5.928, "dielectric-dependent hybrid": 6.592, "that hybrid with spin–orbit coupling": 6.589}, "structure_before_relaxing_A": {"symbols": ["O", "O", "O", "O", "O", "O", "O", "O", "O", "O", "O", "O", "Zr", "Zr", "Zr", "Sn", "Ca", "Ca", "Ca", "Ca"], "cell": [[5.524, 0.0, 0.0], [0.0, 5.524, 0.0], [0.0, 0.0, 8.103617]], "positions": [[1.2429, 1.5191, -0.202594], [4.0049, 1.2429, 0.202594], [1.5191, 4.2811, -0.202594], [4.2811, 4.0049, 0.202594], [0.276195, 0.0, 2.025904], [2.485805, 2.762, 2.025904], [1.2429, 1.5191, 4.254402], [4.0049, 1.2429, 3.849215], [1.5191, 4.2811, 4.254402], [4.2811, 4.0049, 3.849215], [-0.276195, 0.0, 6.077713], [3.038195, 2.762, 6.077713], [0.0, 0.0, 0.0], [2.762, 2.762, 0.0], [0.0, 0.0, 4.051808], [2.762, 2.762, 4.051808], [2.762, 0.0, 2.025904], [0.0, 2.762, 2.025904], [2.762, 0.0, 6.077713], [0.0, 2.762, 6.077713]]}, "structure_after_relaxing_A": {"symbols": ["O", "O", "O", "O", "O", "O", "O", "O", "O", "O", "O", "O", "Zr", "Zr", "Zr", "Sn", "Ca", "Ca", "Ca", "Ca"], "cell": [[5.524, 0.0, 0.0], [0.0, 5.524, 0.0], [0.015856, 0.025471, 8.119209]], "positions": [[1.064074, 1.734814, 7.670423], [3.813022, 1.055386, 0.456198], [1.726834, 4.494085, 7.663011], [4.475782, 3.814658, 0.448786], [0.561747, 0.210805, 2.033847], [2.203192, 2.96913, 2.044419], [1.109539, 1.693456, 4.514169], [3.837946, 1.111484, 3.620902], [1.70191, 4.437987, 4.498307], [4.430317, 3.856015, 3.60504], [4.978109, -0.185334, 6.085362], [3.336664, 2.580342, 6.07479], [0.0, 0.0, 0.0], [2.762, 2.762, 0.0], [0.007928, 0.012736, 4.059605], [2.769928, 2.774736, 4.059605], [2.822141, -0.259916, 2.056993], [-0.060495, 2.508869, 2.039322], [2.717714, 0.285388, 6.062216], [0.07635, 3.040602, 6.079887]]}}, {"material": "KTaO₃", "is_an_ordered_model_of_an_alloy": false, "strains_along_the_cell_vectors_in_the_plane_percent": [-2.11, -2.11], "principal_strains_in_the_plane_percent": [-2.11, -2.11], "strain_along_the_growth_percent": 0.8, "mean_bonds_A": {"Ta–O": 1.972}, "mean_B_O_B_angles_degrees": {"in the plane": 179.8, "across the plane": 180.0}, "electronic_permittivity_r2scan": 4.86, "share_of_exact_exchange": 0.206, "orbitals_of_the_edges_r2scan": {"valence": {"O 2p": 0.999}, "conduction": {"Ta 5d": 1.0}}, "gap_eV": {"r²SCAN": 2.68, "HSE06": 3.64, "dielectric-dependent hybrid": 3.999, "that hybrid with spin–orbit coupling": 3.854}, "structure_before_relaxing_A": {"symbols": ["O", "O", "O", "O", "O", "O", "O", "O", "O", "O", "O", "O", "Ta", "Ta", "Ta", "Ta", "K", "K", "K", "K"], "cell": [[5.524, 0.0, 0.0], [0.0, 5.524, 0.0], [0.0, 0.0, 8.082705]], "positions": [[1.2429, 1.5191, -0.202078], [4.0049, 1.2429, 0.202078], [1.5191, 4.2811, -0.202078], [4.2811, 4.0049, 0.202078], [0.276186, 0.0, 2.020676], [2.485814, 2.762, 2.020676], [1.2429, 1.5191, 4.24343], [4.0049, 1.2429, 3.839274], [1.5191, 4.2811, 4.24343], [4.2811, 4.0049, 3.839274], [-0.276186, 0.0, 6.062029], [3.038186, 2.762, 6.062029], [0.0, 0.0, 0.0], [2.762, 2.762, 0.0], [0.0, 0.0, 4.041352], [2.762, 2.762, 4.041352], [2.762, 0.0, 2.020676], [0.0, 2.762, 2.020676], [2.762, 0.0, 6.062029], [0.0, 2.762, 6.062029]]}, "structure_after_relaxing_A": {"symbols": ["O", "O", "O", "O", "O", "O", "O", "O", "O", "O", "O", "O", "Ta", "Ta", "Ta", "Ta", "K", "K", "K", "K"], "cell": [[5.524, 0.0, 0.0], [0.0, 5.524, 0.0], [0.0, 0.0, 8.043456]], "positions": [[1.378832, 1.383162, 8.042561], [4.140832, 1.378838, 0.000896], [1.383168, 4.145162, 8.042561], [4.145168, 4.140838, 0.000896], [0.00083, 0.000186, 2.010864], [2.76117, 2.762186, 2.010864], [1.378832, 1.383162, 4.022624], [4.140832, 1.378838, 4.020832], [1.383168, 4.145162, 4.022624], [4.145168, 4.140838, 4.020832], [5.52317, -0.000186, 6.032592], [2.76283, 2.761814, 6.032592], [0.0, 0.0, -0.0], [2.762, 2.762, -0.0], [0.0, 0.0, 4.021728], [2.762, 2.762, 4.021728], [2.761977, -3e-06, 2.010864], [2.3e-05, 2.761997, 2.010864], [2.762023, 3e-06, 6.032592], [-2.3e-05, 2.762003, 6.032592]]}}], "superlattice": {"thicknesses_A": {"CaZr₀.₇₅Sn₀.₂₅O₃": 22.3, "KTaO₃": 26.1}, "atoms_held": [1, 3, 6, 8, 11, 14, 17, 20, 23, 26, 29, 31, 34, 36, 39, 42, 45, 48, 51, 53, 56, 59, 63, 66, 70, 73, 76, 79, 82, 85, 89, 92, 95, 98, 102, 105, 108, 111, 115, 118], "structure_before_relaxing_A": {"symbols": ["O", "O", "O", "O", "O", "O", "O", "O", "O", "O", "O", "O", "O", "O", "O", "O", "O", "O", "O", "O", "O", "O", "O", "O", "O", "O", "O", "O", "O", "O", "O", "O", "O", "Zr", "Zr", "Zr", "Zr", "Zr", "Zr", "Zr", "Zr", "Sn", "Sn", "Sn", "Ca", "Ca", "Ca", "Ca", "Ca", "Ca", "Ca", "Ca", "Ca", "Ca", "Ca", "O", "O", "O", "O", "O", "O", "O", "O", "O", "O", "O", "O", "O", "O", "O", "O", "O", "O", "O", "O", "O", "O", "O", "O", "O", "O", "O", "O", "O", "O", "O", "O", "O", "O", "O", "O", "O", "O", "O", "Ta", "Ta", "Ta", "Ta", "Ta", "Ta", "Ta", "Ta", "Ta", "Ta", "Ta", "Ta", "Ta", "K", "K", "K", "K", "K", "K", "K", "K", "K", "K", "K", "K", "K"], "cell": [[5.524, 0.0, 0.0], [0.0, 5.524, 0.0], [0.043604, 0.070045, 48.469057]], "positions": [[1.091822, 1.779388, 48.020271], [1.064074, 1.734814, 7.670423], [1.07993, 1.760285, 15.789632], [3.828878, 1.080857, 8.575407], [3.844734, 1.106328, 16.694616], [1.754582, 4.538659, 48.012859], [1.726834, 4.494085, 7.663011], [1.74269, 4.519556, 15.78222], [4.491638, 3.840129, 8.567995], [4.507494, 3.8656, 16.687204], [0.561747, 0.210805, 2.033847], [0.577603, 0.236276, 10.153056], [0.593459, 0.261747, 18.272265], [2.203192, 2.96913, 2.044419], [2.219048, 2.994601, 10.163628], [2.234904, 3.020072, 18.282837], [1.109539, 1.693456, 4.514169], [1.125395, 1.718927, 12.633378], [1.141251, 1.744398, 20.752587], [3.837946, 1.111484, 3.620902], [3.853802, 1.136955, 11.740111], [3.869658, 1.162426, 19.85932], [1.70191, 4.437987, 4.498307], [1.717766, 4.463458, 12.617516], [1.733622, 4.488929, 20.736725], [4.430317, 3.856015, 3.60504], [4.446173, 3.881486, 11.724249], [4.462029, 3.906957, 19.843458], [4.978109, 5.338666, 6.085362], [4.993965, 5.364137, 14.204571], [3.336664, 2.580342, 6.07479], [3.35252, 2.605813, 14.193999], [3.368376, 2.631284, 22.313208], [0.0, -0.0, -0.0], [0.015856, 0.025471, 8.119209], [0.031712, 0.050942, 16.238418], [2.777856, 2.787471, 8.119209], [2.793712, 2.812942, 16.238418], [0.007928, 0.012736, 4.059605], [0.023784, 0.038207, 12.178814], [0.03964, 0.063678, 20.298023], [2.769928, 2.774736, 4.059605], [2.785784, 2.800207, 12.178814], [2.80164, 2.825678, 20.298023], [2.822141, 5.264084, 2.056993], [2.837997, 5.289555, 10.176202], [2.853853, 5.315026, 18.295411], [5.463505, 2.508869, 2.039322], [5.479361, 2.53434, 10.158531], [5.495217, 2.559811, 18.27774], [2.717714, 0.285388, 6.062216], [2.73357, 0.310859, 14.181425], [0.07635, 3.040602, 6.079887], [0.092206, 3.066073, 14.199096], [0.108062, 3.091544, 22.318305], [1.422436, 1.453207, 24.337794], [1.422436, 1.453207, 32.38125], [1.422436, 1.453207, 40.424706], [4.184436, 1.448883, 24.339585], [4.184436, 1.448883, 32.383041], [4.184436, 1.448883, 40.426497], [4.140832, 1.378838, 0.000896], [1.426772, 4.215207, 24.337794], [1.426772, 4.215207, 32.38125], [1.426772, 4.215207, 40.424706], [4.188772, 4.210883, 24.339585], [4.188772, 4.210883, 32.383041], [4.188772, 4.210883, 40.426497], [4.145168, 4.140838, 0.000896], [0.044434, 0.070231, 26.349553], [0.044434, 0.070231, 34.393009], [0.044434, 0.070231, 42.436465], [2.804774, 2.832231, 26.349553], [2.804774, 2.832231, 34.393009], [2.804774, 2.832231, 42.436465], [1.422436, 1.453207, 28.361313], [1.422436, 1.453207, 36.404769], [1.422436, 1.453207, 44.448225], [4.184436, 1.448883, 28.359521], [4.184436, 1.448883, 36.402977], [4.184436, 1.448883, 44.446433], [1.426772, 4.215207, 28.361313], [1.426772, 4.215207, 36.404769], [1.426772, 4.215207, 44.448225], [4.188772, 4.210883, 28.359521], [4.188772, 4.210883, 36.402977], [4.188772, 4.210883, 44.446433], [0.042774, 0.069859, 22.327825], [0.042774, 0.069859, 30.371281], [0.042774, 0.069859, 38.414737], [0.042774, 0.069859, 46.458193], [2.806434, 2.831859, 30.371281], [2.806434, 2.831859, 38.414737], [2.806434, 2.831859, 46.458193], [0.043604, 0.070045, 24.338689], [0.043604, 0.070045, 32.382145], [0.043604, 0.070045, 40.425601], [2.805604, 2.832045, 24.338689], [2.805604, 2.832045, 32.382145], [2.805604, 2.832045, 40.425601], [2.762, 2.762, -0.0], [0.043604, 0.070045, 28.360417], [0.043604, 0.070045, 36.403873], [0.043604, 0.070045, 44.447329], [2.805604, 2.832045, 28.360417], [2.805604, 2.832045, 36.403873], [2.805604, 2.832045, 44.447329], [2.805581, 0.070042, 26.349553], [2.805581, 0.070042, 34.393009], [2.805581, 0.070042, 42.436465], [0.043627, 2.832042, 26.349553], [0.043627, 2.832042, 34.393009], [0.043627, 2.832042, 42.436465], [2.805627, 0.070048, 22.327825], [2.805627, 0.070048, 30.371281], [2.805627, 0.070048, 38.414737], [2.805627, 0.070048, 46.458193], [0.043581, 2.832048, 30.371281], [0.043581, 2.832048, 38.414737], [0.043581, 2.832048, 46.458193]]}, "structure_after_relaxing_A": {"symbols": ["O", "O", "O", "O", "O", "O", "O", "O", "O", "O", "O", "O", "O", "O", "O", "O", "O", "O", "O", "O", "O", "O", "O", "O", "O", "O", "O", "O", "O", "O", "O", "O", "O", "Zr", "Zr", "Zr", "Zr", "Zr", "Zr", "Zr", "Zr", "Sn", "Sn", "Sn", "Ca", "Ca", "Ca", "Ca", "Ca", "Ca", "Ca", "Ca", "Ca", "Ca", "Ca", "O", "O", "O", "O", "O", "O", "O", "O", "O", "O", "O", "O", "O", "O", "O", "O", "O", "O", "O", "O", "O", "O", "O", "O", "O", "O", "O", "O", "O", "O", "O", "O", "O", "O", "O", "O", "O", "O", "O", "Ta", "Ta", "Ta", "Ta", "Ta", "Ta", "Ta", "Ta", "Ta", "Ta", "Ta", "Ta", "Ta", "K", "K", "K", "K", "K", "K", "K", "K", "K", "K", "K", "K", "K"], "cell": [[5.524, 0.0, 0.0], [0.0, 5.524, 0.0], [0.043604, 0.070045, 48.469057]], "positions": [[1.135872, 1.821724, 48.416487], [1.064074, 1.734814, 7.670423], [1.080169, 1.749616, 15.76518], [3.828878, 1.080857, 8.575407], [3.806815, 1.078928, 16.663483], [1.782536, 4.518602, 48.426985], [1.726834, 4.494085, 7.663011], [1.72327, 4.512548, 15.783842], [4.491638, 3.840129, 8.567995], [4.507012, 3.861721, 16.711628], [0.472204, 0.177884, 2.065514], [0.577603, 0.236276, 10.153056], [0.549158, 0.302259, 18.265196], [2.290175, 2.917235, 2.044557], [2.219048, 2.994601, 10.163628], [2.248165, 2.982492, 18.250725], [1.108716, 1.687, 4.504144], [1.125395, 1.718927, 12.633378], [1.017242, 1.841281, 20.69722], [3.803459, 1.07082, 3.651503], [3.853802, 1.136955, 11.740111], [3.848178, 1.186564, 19.883906], [1.704286, 4.427276, 4.474334], [1.717766, 4.463458, 12.617516], [1.673409, 4.477577, 20.479219], [4.457628, 3.816191, 3.631886], [4.446173, 3.881486, 11.724249], [4.416079, 3.921606, 19.997859], [4.970465, 5.328216, 6.096147], [4.993965, 5.364137, 14.204571], [3.339401, 2.572443, 6.082243], [3.35252, 2.605813, 14.193999], [3.146007, 2.844418, 22.391412], [0.019336, -0.021098, 0.032938], [0.015856, 0.025471, 8.119209], [0.011909, 0.064468, 16.225761], [2.777856, 2.787471, 8.119209], [2.791817, 2.811685, 16.228382], [-0.013306, 0.008001, 4.081341], [0.023784, 0.038207, 12.178814], [0.053386, 0.081289, 20.262269], [2.786679, 2.763914, 4.077758], [2.785784, 2.800207, 12.178814], [2.736347, 2.803723, 20.271735], [2.774311, 5.281352, 2.031124], [2.837997, 5.289555, 10.176202], [2.813666, 5.317057, 18.304529], [5.489871, 2.533272, 2.010164], [5.479361, 2.53434, 10.158531], [5.484534, 2.610179, 18.345175], [2.711643, 0.278325, 6.056411], [2.73357, 0.310859, 14.181425], [0.078858, 3.03506, 6.077365], [0.092206, 3.066073, 14.199096], [0.018065, 3.052161, 22.334239], [1.263119, 1.628679, 24.143535], [1.422436, 1.453207, 32.38125], [1.427116, 1.459232, 40.414623], [4.059404, 1.325694, 24.450982], [4.184436, 1.448883, 32.383041], [4.186173, 1.458548, 40.427511], [3.854691, 1.204896, 0.404808], [1.519345, 4.303572, 24.262932], [1.426772, 4.215207, 32.38125], [1.428275, 4.218174, 40.413912], [4.329397, 4.08215, 24.460366], [4.188772, 4.210883, 32.383041], [4.186776, 4.217132, 40.426785], [4.342211, 3.884956, 0.407884], [0.129895, 0.090748, 26.366081], [0.044434, 0.070231, 34.393009], [0.06525, 0.080086, 42.417319], [2.750483, 2.813635, 26.356015], [2.804774, 2.832231, 34.393009], [2.788464, 2.844469, 42.43805], [1.440975, 1.443218, 28.401337], [1.422436, 1.453207, 36.404769], [1.438083, 1.468782, 44.465277], [4.201668, 1.45391, 28.352687], [4.184436, 1.448883, 36.402977], [4.197823, 1.482976, 44.39759], [1.42952, 4.205331, 28.390666], [1.426772, 4.215207, 36.404769], [1.428611, 4.224091, 44.467955], [4.191688, 4.216162, 28.336784], [4.188772, 4.210883, 36.402977], [4.178974, 4.237767, 44.400322], [-0.143132, -0.074706, 22.426165], [0.03717, 0.066385, 30.376015], [0.042774, 0.069859, 38.414737], [-0.037845, 0.082349, 46.402416], [2.823278, 2.834019, 30.374204], [2.806434, 2.831859, 38.414737], [2.908421, 2.834025, 46.502276], [0.037319, 0.117166, 24.348591], [0.043604, 0.070045, 32.382145], [0.046059, 0.076199, 40.432652], [2.838234, 2.866694, 24.334275], [2.805604, 2.832045, 32.382145], [2.805529, 2.838328, 40.412911], [2.706259, 2.755609, 0.024657], [0.057762, 0.068887, 28.371898], [0.043604, 0.070045, 36.403873], [0.044271, 0.092675, 44.455043], [2.811393, 2.827566, 28.366221], [2.805604, 2.832045, 36.403873], [2.816494, 2.853911, 44.422827], [2.820637, 0.055655, 26.390508], [2.805581, 0.070042, 34.393009], [2.808437, 0.083665, 42.424966], [0.058226, 2.834261, 26.390458], [0.043627, 2.832042, 34.393009], [0.047127, 2.845582, 42.424575], [2.783725, 0.168179, 22.331178], [2.811637, 0.06825, 30.379398], [2.805627, 0.070048, 38.414737], [2.808866, 0.114596, 46.401156], [0.047905, 2.831186, 30.379048], [0.043581, 2.832048, 38.414737], [0.041989, 2.876708, 46.396034]]}}, "run_times": ["r²SCAN relaxation of a strained layer in the DFT code, 4 runs (20 atoms): 23 to 75 s each on 16 vCPUs (AMD EPYC, Intel Xeon).", "r²SCAN bands and permittivity of a strained layer in the DFT code, 2 runs (20 atoms): 91 to 101 s each on 16 vCPUs (AMD EPYC, Intel Xeon).", "r²SCAN, HSE06, dielectric-dependent hybrid and spin–orbit levels of a strained layer in the DFT code, 2 runs (20 atoms): 190 to 214 s each on 16 vCPUs (Intel Xeon).", "r²SCAN relaxation of the superlattice (120 atoms): 270 s on 16 vCPUs (Intel Xeon)."]}